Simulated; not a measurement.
{"step": "Si2H6* → 2 SiH3*", "face": "δ-Ni₂Si(100)", "about": "Part of a network of reactions for the thermal atomic layer deposition of Ni2Si on itself. The slab was cut from the crystal at rev-vdW-DF2's lattice (a = 5.016, b = 3.715, c = 7.040 Å), and is 6.9 Å thick, with its lowest 44% of atoms held and Ni outermost. In rev-vdW-DF2 it had the lowest surface energy, by only 1 to 3%, of 57 endings of 9 low-index faces that aren't polar, each in its smallest cell, at chemical potentials midway between those of the film's equilibria with its two neighbouring solids. In rev-vdW-DF2's tests of this slab with Cl, CO and an adatom, a finer k-mesh than the energies' moved an energy of adsorption by up to 0.007 eV (0.5%), a wider cell (where the site was the same) by 0.009 eV (0.7%), and more held layers by 0.07 eV (5.0%), where the percentages are of those energies' mean size. The film is taken to be this form of the crystal, though it may grow in another, or be amorphous.", "method": "Plane-wave PAW DFT in our DFT code. rev-vdW-DF2 made the structures and vibrations, from starts that learned potentials proposed, and r²SCAN+rVV10, optB88-vdW and RPBE are single points on those structures. optB88-vdW is close kin to rev-vdW-DF2, so their agreement shows little, and RPBE has no dispersion, so it binds large fragments too weakly. A star marks what is adsorbed. Each fragment is alone in its cell on a clean face, where a film that grows is crowded and rough. Energies are electronic, with no zero-point energy unless they say so. The slab is Ni48Si24, with its lowest 32 atoms held, in a cell of 1.05 nm² by 22.5 Å, with a dipole correction. Its k-mesh is 2×2 shifted for structures and 3×3 for energies, which are extrapolated from a Gaussian smearing of 0.2 eV. Each energy had a search for lower electronic states. rev-vdW-DF2's also tested for a magnet, and the other methods have spin only where it found one. Wavenumbers are with the slab held still, so by the reduced mass the stretch of a bond to one of its atoms is too low, by up to about half where that atom is much the lighter. Reactants and products are each at their lowest found, and apart, from runs that aren't among those timed here. For a metal complex that any cycle doses, a whole silane, H2, O2, O3 and N2O, that is only among the forms in which it lands from the gas. Free molecules and solids were relaxed in rev-vdW-DF2 too, in cells and meshes of their own, and each method has one cutoff for them and the slab. Atoms count as bonded within 1.22 times the sum of their covalent radii plus 0.1 Å, and hollows of different stacking aren't told apart.", "search": "The learned potential PET-MAD began 18 scans and 40 guesses with the bonds half made, and refined the lowest, which it also tried at 24 other places. Another learned potential climbed from 32 copies of the lowest tops. DFT tried 3 of the lowest paths, and a lower one may exist. Moves between sites and conformers are taken to be faster than the step. One calculator jumped between all these structures, which is the likely cause of any warning on its trajectory's energy.", "known_errors": ["Against 15 barriers of small molecules on Ru, Rh, Ir and NiAl, derived from measurements (three are those of functionals that match molecular beams, one of them RPBE), the mean absolute error was 0.41 eV (46% of the mean size) in rev-vdW-DF2, 0.50 (55%) in r²SCAN+rVV10, 0.35 (39%) in optB88-vdW and 0.16 (18%) in RPBE. On average rev-vdW-DF2 put the 7 from the gas 0.56 eV (77%) too low, the 5 splittings on the surface 0.29 eV (31%) too low and the 3 recombinations 0.28 eV (22%) too high. In rev-vdW-DF2, 29 differences between them of over 0.2 eV (0.87 on average) were 58% off, and 86% had the right sign. So rev-vdW-DF2 missed our pass mark (0.2 eV and 25%, with differences under 50% off and 85% right in sign). RPBE met it. Trends between faces are barely tested. No measured case had a halogen, a precursor or a large ligand, or was on Mo or a silicide.", "A random 162 steps were searched again on PET-MAD alone, about three times as hard and from another seed. In rev-vdW-DF2 its top was over 0.1 eV lower (about 14% of a typical barrier) in 24, and that much higher in 11. Only 10 of the lower ones were converged saddles that lead to the products, and those were at most 0.5 eV lower.", "As a test of the program alone, VASP made r²SCAN+rVV10 single points on the same structures for 1099 steps of smaller fragments without spin. Its barriers differed from our DFT code's by a mean 0.004 eV (0.6% of their mean size), and by at most 0.03."], "outcome": "The top is a saddle that was converged on DFT's forces, with a negative curvature along its mode. DFT relaxations from its two sides gave the structures before and after it. Those could stop at 0.05 eV/Å, so either may be a shelf and no true minimum.", "top_above_the_reactants_eV": {"r²SCAN+rVV10": 0.95, "optB88-vdW": 0.67, "RPBE": 0.83}, "top_above_the_free_molecule_eV": {"r²SCAN+rVV10": -2.49, "optB88-vdW": -2.04, "RPBE": -1.23, "signs": "agree"}, "reaction_energy_eV": {"rev-vdW-DF2": -0.85, "r²SCAN+rVV10": -1.06, "optB88-vdW": -0.7, "RPBE": -0.66, "range": "0.40 eV, 49% of their mean size (0.36 eV without RPBE)", "signs": "agree"}, "rates": {"about": "By transition-state theory, at kT/h over the highest in free energy of the top and the two sides, with no tunnelling, diffusion or count of equivalent paths. Where two fragments meet, a constant is per site, and is to be multiplied by both coverages. The adsorbate's atoms vibrate harmonically on a rigid slab, with imaginary modes and those under 50 cm⁻¹ raised to that, which understates the entropy of what is loosely bound.", "°C": [200, 300, 400], "forward": {"rev-vdW-DF2_zero_point_change_to_the_top_eV": 0.04, "rev-vdW-DF2_prefactor_over_the_top_at_300_°C_per_s": "4.0e+13", "log10_rate_constant_per_s": {"rev-vdW-DF2": [4.6, 6.2, 7.4], "r²SCAN+rVV10": [2.9, 4.8, 6.2], "optB88-vdW": [5.9, 7.3, 8.3], "RPBE": [4.2, 5.9, 7.1], "range": [3.0, 2.5, 2.1], "range_without_RPBE": [3.0, 2.5, 2.1]}}, "backward": {"rev-vdW-DF2_zero_point_change_to_the_top_eV": -0.01, "rev-vdW-DF2_prefactor_over_the_top_at_300_°C_per_s": "8.1e+13", "log10_rate_constant_per_s": {"rev-vdW-DF2": [-3.6, -0.5, 1.8], "r²SCAN+rVV10": [-7.6, -3.7, -1.0], "optB88-vdW": [-0.6, 2.0, 3.9], "RPBE": [-1.9, 0.9, 2.9], "range": [7.0, 5.7, 4.9], "range_without_RPBE": [7.0, 5.7, 4.9]}}, "from_the_gas": {"about": "Of an ideal gas that is trapped at every collision, and then either leaves or takes this step, on 15 sites a nm².", "collisions_per_site_and_s_at_10_Pa": [10000.0, 9300.0, 8600.0], "log10_chance_per_collision": {"rev-vdW-DF2": [0.0, 0.0, 0.0], "r²SCAN+rVV10": [0.0, 0.0, 0.0], "optB88-vdW": [0.0, 0.0, 0.0], "RPBE": [0.0, 0.0, 0.0], "range": [0.0, 0.0, 0.0], "range_without_RPBE": [0.0, 0.0, 0.0]}}}, "in_rev-vdW-DF2": {"apart": {"Si2H6*": "Si to 2 Ni (×2); H to 1 Ni (×4)", "SiH3*": "Si to 3 Ni; H to 1 Ni (×2)"}, "along_the_path": {"before": {"eV_against_the_top_on_the_structures_mesh": -0.49, "parting_Si1–Si5_Å": 2.92, "bonded": "Si to 2 Ni (×2); H to 1 Ni (×2)"}, "top": {"eV_against_the_top_on_the_structures_mesh": 0.0, "parting_Si1–Si5_Å": 3.29, "bonded": "Si to 2 Ni (×2); H to 1 Ni"}, "after": {"eV_against_the_top_on_the_structures_mesh": -0.46, "parting_Si1–Si5_Å": 3.52, "bonded": "Si to 2 Ni; H to 1 Ni (×2); Si to 2 Ni and 1 Si"}}, "at_the_top": {"bonds_to_the_slab_Å": {"Si1–Ni(s)": [2.33, 2.37], "H3–Ni(s)": [1.57], "Si5–Ni(s)": [2.4, 2.48]}, "own_bonds_Å": {"Si1–H2": 1.5, "Si1–H3": 1.71, "Si1–H4": 1.5, "Si5–H6": 1.5, "Si5–H7": 1.51, "Si5–H8": 1.49}, "bader_charge_e": 0.15, "bader_charges_e": {"Si1": 1.83, "H2": -0.66, "H3": -0.47, "H4": -0.61, "Si5": 1.95, "H6": -0.62, "H7": -0.62, "H8": -0.65}, "work_function_eV": {"clean": 4.95, "with_it": 5.14}, "d_band_centre_of_the_bonded_atoms_when_clean_eV": -1.43, "largest_move_of_a_slab_atom_Å": 0.26, "wavenumbers_cm-1": "172i 77 121 164 210 234 249 335 393 457 500 596 683 796 883 908 942 1138 1621 2036 2083 2089 2094 2140", "structure_Å": "Si1 0.00 0.00 1.48; H2 -1.15 -0.93 1.70; H3 -0.67 1.56 1.61; H4 0.59 0.18 2.85; Si5 3.22 0.57 1.81; H6 3.14 -0.72 2.59; H7 4.68 0.93 1.89; H8 2.47 1.63 2.54; Ni(s) 1.81 -0.56 0.11; Ni(s) -0.72 1.75 0.05; Ni(s) 3.64 1.11 -0.48"}}, "doubts": ["Some of these results are doubtful; see the notes after them."], "notes_on_the_results": {"doubts": ["On PET-MAD the molecule broke as it landed in 20 of 40 tries, so it probably also has a faster way to split than this one."]}, "run_times": ["a search for a fragment's poses with the learned potential PET-MAD (80 atoms): 359 s on 16 vCPUs (AMD EPYC).", "a search for a step's saddles with the learned potential PET-MAD (80 atoms): 618 s on 16 vCPUs (AMD EPYC).", "rev-vdW-DF2 search for a saddle and its ends in our DFT code, with the learned potential PET-MAD choosing the steps, 2 runs (80 atoms): 283 to 1,591 s each on 16 vCPUs (AMD EPYC).", "rev-vdW-DF2 relaxation of a slab in our DFT code (72 atoms): 23 s on 16 vCPUs (AMD EPYC).", "rev-vdW-DF2 single point on a slab in our DFT code, with a search for lower electronic states, 3 runs (72 to 80 atoms): 21 to 223 s each on 16 vCPUs (AMD EPYC).", "r²SCAN+rVV10 single point on a slab in our DFT code, with a search for lower electronic states, 2 runs (72 to 80 atoms): 89 to 109 s each on 16 vCPUs (AMD EPYC).", "optB88-vdW single point on a slab in our DFT code, with a search for lower electronic states, 2 runs (72 to 80 atoms): 32 to 38 s each on 16 vCPUs (AMD EPYC).", "RPBE single point on a slab in our DFT code, with a search for lower electronic states, 2 runs (72 to 80 atoms): 26 to 31 s each on 16 vCPUs (AMD EPYC).", "searches for saddles and their ends with a learned potential, and not DFT (80 atoms): 8 s on one shared H100.", "rev-vdW-DF2 force constants of an adsorbate by finite differences in our DFT code, 2 runs (80 atoms): 357 to 2,361 s each on 16 vCPUs (Intel Xeon)."]}